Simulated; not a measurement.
{"formula": "HfAs2O7", "space_group": "P2_1/c", "property": "point defect", "of": {"defect": "As on Hf's site"}, "method": {"name": "r²SCAN supercell at one k-point, searched from several starting structures in PBEsol, relaxed in VASP, given its energies by single points in our DFT code, corrected for its size, and set against HSE06's band edges", "program": "VASP 6.6.1 for the supercells' structures, with our DFT code for their energies, our DFT code for the band edges and the permittivity, and pydefect 0.10.1 for the correction", "known_error": "This sort of defect wasn't checked systematically, but donors' levels deeper than 0.1 eV were 0.4 eV from measured ones on average, and anion vacancies' 0.6 eV; formation energies were 0.5 eV off for Schottky and Frenkel pairs, nearly all in halides, and a like calculation of neutral oxygen vacancies was 0.8 eV off. All those tests but the oxygen vacancies' had VASP's energies for the supercells, and not our DFT code's. The cells weren't relaxed again in our DFT code, which would usually change the energies only slightly. A capture's relaxation and emission peak are more sensitive to that."}, "notes": ["Charges from +1 to −1 were calculated, in a supercell of 80 atoms whose images lie 10.2 Å apart. There, at one mean-value k-point, away from Γ, VASP relaxed eleven defect structures with PBEsol, and then, with r²SCAN, the best at each charge that the defect held. A relaxation stops, often at its first step in the second functional, once it is predicted to gain under 4 meV more in the first or 8 meV in the second, and that gain is counted. One that runs out of steps may have up to 50 meV left. The size correction (after Kumagai and Oba) uses a static permittivity of 8.0 to 8.5 by axis.", "The remaining notes are on the crystal's structure and ground state.", "The gap in r²SCAN is typically 20 to 30% too narrow, by our tests."], "caution": "Some of these results are doubtful; see the notes after them.", "structure": {"cell": {"a": 5.423, "b": 13.27, "c": 10.186, "beta": 121.48}, "sites": [["Hf", "4e", 0.1314, 0.1531, 0.345], ["As", "4e", 0.2828, 0.6865, 0.5653], ["As", "4e", 0.3901, 0.0204, 0.69], ["O", "4e", 0.0191, 0.6768, 0.3828], ["O", "4e", 0.1395, 0.5282, 0.2186], ["O", "4e", 0.1822, 0.7457, 0.1666], ["O", "4e", 0.2676, 0.1197, 0.5729], ["O", "4e", 0.3294, 0.5623, 0.6314], ["O", "4e", 0.4036, 0.2233, 0.9112], ["O", "4e", 0.4621, 0.0665, 0.3649]], "relaxed_in": "r²SCAN", "starting_structure": "a guess, made by putting other elements into another crystal's structure, and relaxing or resizing it with learned potentials"}, "values": {"host_band_gap_eV": 6.24, "stable_charges": [1, -1], "transition_levels": [{"charges": "+1/-1", "above_valence_band_eV": 3.34, "below_conduction_band_eV": 2.91}], "formation_energy_with_fermi_level_at_valence_band_top_eV": {"+1": -1.79, "0": 1.69, "-1": 4.88}, "formation_energy_with_fermi_level_in_mid_gap_eV": 1.33, "growth_for_these_energies": {"favours_the_defect": "most", "chemical_potentials_from_elements_at_0_K_eV": {"As": -1.52, "Hf": -10.03}, "in_equilibrium_with": ["O₂ gas at 1000 K and 1 bar", "solid HfAs₈O₁₈ (structure by analogy)"]}, "opposite_growth": {"chemical_potentials_from_elements_at_0_K_eV": {"As": -1.82, "Hf": -9.43}, "in_equilibrium_with": ["O₂ gas at 1000 K and 1 bar", "solid Hf₂O(AsO₄)₂ (structure by analogy)"], "adds_to_formation_energy_eV": 0.9}, "capture_of_a_carrier": {"charge_before": -1, "captures": "hole", "zero_phonon_line_eV": 3.2, "relaxation_energy_eV": null, "mean_phonon_energy_meV": null, "huang_rhys_factor": null, "classical_barrier_to_nonradiative_capture_eV": null, "emission_peak_if_radiative_eV": null, "emission_width_at_300_K_eV": null}}, "ground_state": {"method": "r²SCAN", "program": "our DFT code", "energy_above_hull_meV_per_atom": 0, "magnetic_order": "none"}, "notes_on_the_results": {"notes": ["Aligned by the mean electrostatic potential, HSE06's valence-band top lies 0.82 eV below r²SCAN's, and its conduction-band bottom 0.47 eV above r²SCAN's, whose gap is 4.95 eV with the supercell's settings. These values leave out spin–orbit coupling, which hardly changes the ground state's gap. Unless it is said below, a deep level stays put while those edges move, so its depth changes by that edge's shift.", "The formation energies and levels are from single points in our DFT code with r²SCAN, at the same k-point, on the structures that VASP relaxed: the perfect cell's and the defect's at charges of +1, 0 and −1. The elements' energies are our DFT code's too, as the chemical potentials are. The structures, the spins, the orbitals that decide which states count and the relaxation that follows a capture are VASP's. So are r²SCAN's own gap and band edges above, and the energy by which the perfect crystal traps a carrier, which therefore compares only roughly with the energies here.", "The level (+1/−1) takes more than one electron at once (negative U), and there the charge 0 lies 0.14 eV higher.", "At a charge of +1, it has 6 O at 1.85 Å, where Hf had 6 O at 2.04 to 2.08 Å. At a charge of −1, it has 6 O at 2.05 to 2.13 Å, where Hf had 6 O at 2.04 to 2.08 Å.", "At a charge of −1 the defect can capture a hole from the valence-band top, which frees 3.20 eV. The energy that the atoms then give to phonons is too sensitive to the small forces that were left on the initial structure, so it isn't given, and nor is what follows from it. Any error in HSE06's gap passes into these energies. This capture is at the level (0/−1), 3.20 eV above the valence-band top and 3.04 eV below the conduction-band bottom. That isn't among the levels above, since the state at a charge of 0 misses being stable by 0.14 eV where it comes nearest. In that state, with one unpaired electron, it has 6 O at 1.96 to 1.99 Å, where Hf had 6 O at 2.04 to 2.08 Å. The hole is taken from its band's edge, though by this method it first traps itself in this crystal, by 0.97 eV, which would lower the zero-phonon line by as much.", "O₂ is taken as no richer than at 1000 K and 1 bar, and all else is at 0 K. With the Fermi level less than 1.79 eV above the valence-band top, or less than 1.36 eV below the conduction-band bottom, its energy is below zero, so it would form until it had pushed the Fermi level back.", "Only the nearest neighbours are listed, so longer bonds may be left out. HSE06 often makes so wide a gap too narrow, by a few tenths of an eV or, in the widest, by over 2 eV, so levels may lie further from one edge or both than is given, and one just inside the true gap may be missed. The edges' error also passes into the formation energies of charged states, and of those with a shallow or localised carrier."]}, "run_times": {"this_property": ["Our DFT code, r²SCAN single point (40 atoms, 24 k-points): 13 s on 16 vCPUs (AMD EPYC).", "Our DFT code, HSE06 single point (40 atoms, 12 k-points): 2.5 min on 32 vCPUs (AMD EPYC).", "Our DFT code, r²SCAN single point with band energies (40 atoms, 40 k-points, bands at 4 k-points): 18 s on 16 vCPUs (AMD EPYC).", "Our DFT code, r²SCAN DFPT Γ-point phonons, permittivity and Born charges with their ground state (40 atoms, 24 k-points, further k-points of its own for the field's response): 3.9 min on 16 vCPUs (AMD EPYC).", "pydefect, finite-size charge corrections, 11 runs: 2 to 3 s each on 4 vCPUs (AMD EPYC), summing to 23 s.", "Our DFT code, r²SCAN single point, 4 runs (80 atoms, 1 k-point): from 27 s (charged cell) to 69 s (spin-polarised) on 4 vCPUs (Intel Xeon), summing to 3.0 min.", "Its runs, timed or not, include those on the perfect crystal, and any on an element, but not those behind its hull of competing phases."]}}